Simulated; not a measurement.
{"formula": "Fr2LiEuBr6", "space_group": "Fm-3m", "property": "Mössbauer parameters", "of": {"nucleus": "151Eu"}, "method": {"name": "r²SCAN+rVV10", "program": "dft", "known_error": "In our tests its isomer shifts missed 26 measured ones by 1.3 mm/s on average, of a range of 14."}, "notes": ["The parameters are for atoms at rest. Velocities are for the γ ray of 21.54 keV. The coupling is eQVzz, for the ground level's tabulated quadrupole moment Q of +903 mb (Stone, IAEA, INDC(NDS)-0833, 2021).", "The isomer shift is against EuF₃, from the density at the nucleus by a straight line that is fitted to the measured shifts of 26 sites. It spreads the shifts of Eu(II) about half as widely again as they are measured. For Eu(III) it has held only in oxides and a fluoride. Beside Cl and Br, r²SCAN left that ion partly divalent, and its shift 4 mm/s too low. We haven't compared this nucleus's calculated couplings with measured ones.", "Spin–orbit coupling is left out, which can move the gradients at and beside Eu. In our tests it moved some heavy elements' by next to nothing, and Bi's in Bi₂Se₃ by over half.", "The gradients are those of the magnetic state, whose order, uneven filling of the orbitals or slight distortion can give a site a gradient or an asymmetry that the structure's symmetry forbids.", "The remaining notes are on the crystal's structure and ground state.", "Nearly all the compounds of Fr from which the hull is built are copies of like elements' compounds, so a missing competing phase is likelier than usual.", "r²SCAN puts Eu's filled 4f levels too high, which narrows the gap of a compound of divalent Eu or closes it, and its volume can be 5% too small. It also binds trivalent Eu too weakly, by about 0.6 eV for each Eu atom beyond its usual error, in our test against measurement.", "Beside the open 4f shell of trivalent Ce, Eu or Yb, the gap in r²SCAN+rVV10 usually opens at the 4f levels, and was 4 to 8 times too narrow in our tests on five oxides.", "r²SCAN+rVV10 can choose the wrong magnetic order, or give one to a crystal that really has none."], "caution": "The crystal's structure or ground state is in some doubt; see the notes after the results.", "structure": {"cell": {"a": 11.102}, "sites": [["Fr", "8c", 0.25, 0.25, 0.25], ["Li", "4a", 0, 0, 0], ["Eu", "4b", 0.5, 0.5, 0.5], ["Br", "24e", 0.2445, 0, 0]], "relaxed_in": "r²SCAN+rVV10", "starting_structure": "a guess, made by putting other elements into another crystal's structure, with its cell estimated from like compounds, by learned potentials and a fit to DFT's volumes"}, "values": {"sites": {"Eu": {"isomer_shift_mm_per_s": -1.3, "quadrupole_coupling_mm_per_s": null}}}, "ground_state": {"method": "r²SCAN+rVV10", "program": "dft", "energy_above_hull_meV_per_atom": 0, "magnetic_order": "antiferromagnetic"}, "notes_on_the_results": {"notes": ["At Eu the calculation gives a quadrupole coupling eQVzz of +0.12 mm/s, from Vzz = +0.096 along ⟨111⟩ and η = 0, with Vzz in 10²¹ V/m².", "No quadrupole coupling is given as a value, since the f shell isn't half full, and this calculation can't be relied on for which of its orbitals are filled.", "No hyperfine field is given, since in our tests at Eu and Gd its contact part was 3 to 8 times the whole measured field.", "The structure's symmetry would allow no gradient at Eu, but the magnetic order, or a distortion too slight to be shown, breaks that symmetry.", "The remaining notes are on the crystal's structure and ground state.", "Its Eu has a moment of about 6 μB, which marks it as trivalent, or nearly so. The real trivalent ion has no moment in its ground state, since its orbital moment, which is left out here, cancels its spin. r²SCAN+rVV10 also puts its one empty majority-spin 4f level at or just above the Fermi level, which closes any real gap or makes it far too narrow.", "The spins lie 7.8 Å or more apart and hardly couple, so they would be paramagnetic at all but the lowest temperatures.", "A distortion to a lower symmetry strains the crystal by up to 1.2%, which is averaged out in the structure that is given."]}, "run_times": {"this_property": ["r²SCAN+rVV10 single point with electric field gradients (20 atoms, 64 k-points, spin-polarised): 2.5 min on 16 vCPUs (Intel Xeon)."]}}